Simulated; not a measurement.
{"formula": "Sr2NiZn7", "space_group": "P-4m2", "property": "orbital make-up of the electronic states", "method": {"name": "r²SCAN, with Löwdin's projections of the states", "program": "our DFT code", "known_error": "In our tests on 61 crystals, our DFT code and VASP agreed within 0.05 eV on a centre and 1 point on a share nine times in ten, but another choice of orbitals often changes a share by 10 to 60% of itself, and typically moves a centre by 0.1 eV, or by 0.3 for an early metal's d and 0.7 for a metal's p."}, "notes": ["Our DFT code projects the states on free atoms' orbitals, made orthogonal by Löwdin's method, and our own script averages over energy, so counts and shares are approximate.", "A shell's centre is the mean energy of the middle 80% of its filled states, over all its element's atoms, and its marks are the means around their 10% and 90% points. Its count includes its share of the bonds, so a formally empty shell has one too.", "In our tests against measurement (in arXiv:1505.05245 and arXiv:2007.11150), r²SCAN put the d states of Zn and Cd 1.6 to 3.2 eV too high.", "Energies are from the Fermi level, and states are counted down to −12 eV, or −17 for Zn 3d. A shell may have gaps between its marks, so its centre is a mean and needn't be a level. Weight in a distant band can pull a mark far out, and the centre too.", "Densities of states are of both spins, and are converged to about 5%, except beside narrow peaks and in dips. Those at the Fermi level are averaged over about 0.1 eV, so beside a steep edge they take in its tail.", "The empty d shell of Sr is projected on for the shares, and not for the counts.", "The d shell of Sr is wide enough to take in part of the neighbours' states, so its weight at the Fermi level can be too high."], "caution": "Some of these results are doubtful; see the notes after them.", "values": {"filled_shells": {"Ni 3d": {"electrons_per_atom": 9.1, "centre_eV": -1.34, "lower_mark_eV": -2.1, "upper_mark_eV": -0.6}, "Zn 3d": {"electrons_per_atom": 10.0, "centre_eV": -7.37, "lower_mark_eV": -7.8, "upper_mark_eV": -6.9}}, "states_at_the_fermi_level_per_eV_per_atom": 0.53, "mean_states_per_eV_per_atom_in_ranges_from_the_fermi_level": {"−1.5 to 0 eV": 0.75, "−0.3 to 0 eV": 0.57, "0 to 0.3 eV": 0.48, "0 to 1.5 eV": 0.42}, "shares_at_the_fermi_level_percent": {"Sr 4d": 31, "Ni 3d": 13, "Zn 3d": 1, "the rest": 55}, "states_at_the_fermi_level_per_eV_per_atom_of_its_element": {"Sr 4d": 0.82, "Ni 3d": 0.67, "Zn 3d": 0.007}}, "structure": {"cell": {"a": 4.32, "c": 10.406}, "sites": [["Sr", "2g", 0, 0.5, 0.2418], ["Ni", "1a", 0, 0, 0], ["Zn", "1b", 0.5, 0.5, 0], ["Zn", "1c", 0.5, 0.5, 0.5], ["Zn", "1d", 0, 0, 0.5], ["Zn", "2g", 0, 0.5, 0.631], ["Zn", "2g", 0, 0.5, 0.8848]], "relaxed_in": "r²SCAN", "starting_structure": "a calculated one from the Alexandria database"}, "ground_state": {"method": "r²SCAN", "program": "our DFT code", "energy_above_hull_meV_per_atom": 65, "magnetic_order": "none"}, "notes_on_the_results": {"notes": ["Within 1.5 eV of the Fermi level the density of states, per eV and atom and averaged over about 0.1 eV, is highest (1.56) at −1.45 eV. It stays above half of that from −1.78 to −1.27 eV, which reaches beyond those 1.5 eV. Within 1.5 eV of the Fermi level it is lowest (0.30) at the upper end of that range.", "The rest of the states lies in shells that aren't named, such as most elements' outer s, or in no orbital, as between the atoms. At the Fermi level it is so large that the named shells are a poor description. Most metals' empty p shells aren't projected on, so their neighbours' counts and shares take in part of that weight."]}, "run_times": {"this_property": ["Our DFT code, r²SCAN single point with density of states, 2 runs (10 atoms, 256 k-points, 1,575-point k-mesh for the density of states): 28 s each on 16 vCPUs (AMD EPYC).", "Of these, the runs added for the analysis of the shells (methods run: r²SCAN) used 7.5 vCPU-minutes.", "Of these, the runs added for the analysis of the Fermi level (methods run: r²SCAN) used 7.5 vCPU-minutes.", "A calculation may also rest on runs that weren't added for it."]}}